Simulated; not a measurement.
{"formula": "KTlI2", "space_group": "R-3m", "property": "spin–orbit splittings at the band edges", "method": {"name": "r²SCAN with spin–orbit coupling", "program": "dft", "known_error": "In our tests on 11 semiconductors with no atom heavier than tellurium, r²SCAN's split-off energies were typically 5% under the measured ones (in Carrier and Wei, arXiv:cond-mat/0403409), while its gaps are usually too narrow, and its spin splittings have had only one test against measurement (Sakano et al., arXiv:1205.3005)."}, "notes": ["The bands, and so the gap, were made self-consistent with spin–orbit coupling, with no atom moved.", "The crystal has an inversion, which with time reversal keeps every level twofold, so no band's spins are split.", "Coordinates of k are in the reciprocal axes of the conventional cell.", "The remaining notes are on the crystal's structure and ground state.", "Without spin–orbit coupling, the gap in r²SCAN+rVV10 of a halide of Tl or Pb is typically about 10% too narrow.", "With spin–orbit coupling a gap in r²SCAN+rVV10 is usually too narrow, so it needn't be nearer the real one than the gap without."], "structure": {"cell": {"a": 4.926, "c": 24.371}, "sites": [["K", "3a", 0, 0, 0], ["Tl", "3b", 0, 0, 0.5], ["I", "6c", 0, 0, 0.2504]], "relaxed_in": "r²SCAN+rVV10", "starting_structure": "a calculated one from the Alexandria database"}, "values": {"r²SCAN_gap_without_the_coupling_eV": 3.43, "r²SCAN_gap_with_the_coupling_eV": 3.03, "valence_top_at": "zone-boundary point k = (0, 0, 1.5)", "conduction_bottom_at": "zone-boundary point k = (0, 0, 1.5)", "valence_spin_splitting_meV": 0, "valence_spin_splitting_coefficient_α_eV_Å": 0, "conduction_spin_splitting_meV": 0, "conduction_spin_splitting_coefficient_α_eV_Å": 0}, "ground_state": {"method": "r²SCAN+rVV10", "program": "dft", "energy_above_hull_meV_per_atom": 15, "magnetic_order": "none"}, "notes_on_the_results": {"notes": ["Without the coupling, neither edge is a threefold level that lies clear of the other bands, so no split-off energy is given.", "The remaining notes are on the crystal's structure and ground state.", "Another structure of this formula, one from OQMD in space group P4/mmm, lies 6 meV per atom below the crystal."]}, "run_times": {"this_property": ["r²SCAN single point, 2 runs (4 atoms): 4 s (64 k-points) and 9 s (256 k-points) on 4 vCPUs (Intel Xeon).", "r²SCAN single point with band energies, 2 runs (4 atoms, 64 k-points): 5 s (bands at 7 k-points) and 8 s (bands at 56 k-points) on 4 vCPUs (Intel Xeon).", "r²SCAN+SOC single point with band energies (4 atoms, 64 k-points, with a search for the band edges over many further k-points): 6 s on 16 vCPUs (Intel Xeon).", "Together these used 3.3 vCPU-minutes."]}}